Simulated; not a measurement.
{"formula": "Ti2Co2CuAl5", "space_group": "P4/mbm", "property": "Bader charges", "method": {"name": "r²SCAN, with Bader's analysis of the density", "program": "our DFT code", "known_error": "In our tests on over 100 crystals, our DFT code's and VASP's mean charges of an element differed by 0.01 e in the median, and by about 0.3 e at most, in perchlorates, where our DFT code's match a calculation with all the electrons."}, "notes": ["Sites are numbered by element in the order of the structure's list, and are given only where an element's atoms differ by 0.05 e or more.", "A Bader charge is not an oxidation state: in a salt it's usually smaller, and in an alloy it also counts how the atoms share the space.", "Our own script averages the atoms' charges, and gives any maximum of the density on a bond between two like atoms of a non-metal or metalloid to those atoms.", "Electrons between the atoms, as in an electride, count as an atom's unless the density has a maximum there.", "The remaining notes are on the crystal's structure and ground state.", "r²SCAN puts the magnetic metals Cr, Fe and Co too low in energy beside many of their compounds, so one that has been made can seem unstable, most of all where that element is among its competing phases."], "structure": {"cell": {"a": 8.55, "c": 3.85}, "sites": [["Ti", "4g", 0.176, 0.676, 0], ["Co", "4g", 0.3837, 0.8837, 0], ["Cu", "2a", 0, 0, 0], ["Al", "2c", 0, 0.5, 0.5], ["Al", "8j", 0.0696, 0.2067, 0.5]], "relaxed_in": "r²SCAN", "starting_structure": "a calculated one from the Alexandria database"}, "values": {"mean_charges_e": {"Ti": 1.31, "Co": -3.34, "Cu": -0.73, "Al": 0.96}, "charges_of_unlike_sites_e": {"Al1": 1.71, "Al2": 0.77}, "mean_basin_volumes_Å3": {"Ti": 11.0, "Co": 24.0, "Cu": 16.9, "Al": 10.7}}, "ground_state": {"method": "r²SCAN", "program": "our DFT code", "energy_above_hull_meV_per_atom": 118, "magnetic_order": "none"}, "run_times": {"this_property": ["Our DFT code, r²SCAN single point with Bader charges (20 atoms, 288 k-points): 2.4 min on 4 vCPUs (Intel Xeon)."]}}